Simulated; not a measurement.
{"series": "The resistivity of foreign atoms on the Co site of CoSi", "what_changes": "the foreign element", "about": "These values are gathered from the members' own records, and the series may have further members that aren't given here. A pair of members is compared in the methods that have both. The methods disagree on it if two put it in opposite orders, each by more than any stated margin, and it's otherwise too close to tell if one is within that margin. Signs are counted likewise. A percentage is null where the mean size is within the margin. Agreement between methods doesn't show that they're right.", "quantities": [{"quantity": "the added resistivity in the dilute limit, in µΩ·cm per at.%, as a mean over directions", "methods_and_checks": ["The cold residual resistivity of a lone relaxed defect, by plane-wave PAW DFT, with no spin–orbit coupling. This method passed its lab check on elemental metals. The main method differed from the measured residual resistivities of 67 solutes and vacancies, in 12 elemental metals, by 30% on average, where our limit for passing is 35%. The 6 vacancies were off by a factor of 1.6 on average (5 too high), and the 12 solutes in cobalt by a factor of 1.6 on average (11 too low). The worst was a magnetic solute, too low by a factor of 4.9 in r²SCAN, but within a quarter in three other functionals. The main method differed from 6 less certain values, among them Ru's only two, by a factor of 2.3 on average. We found no measurement for Rh, Ir or a compound."], "members": [{"member": "H bound to a vacancy on the Co site", "note": "Its final runs have a smearing of 0.03 eV, in place of our usual 0.1, unless this note says otherwise. Defects add very much in this crystal, as they do in semimetals. The value is only the slope at vanishing concentration, with the pure, cold crystal's Fermi level. A whole at.% would shift and blur the bands, and may add far less, as it may at room temperature. The small cell's value is 56% higher, so the large one's may not have converged. In r²SCAN, PBEsol, RPBE and LAK the program warns that the defect's disturbance fills the supercell.", "r²SCAN": 350.0, "PBEsol": 311.0, "RPBE": 305.0, "LAK": 396.0}, {"member": "B bound to a vacancy on the Co site", "note": "Its final runs have a smearing of 0.03 eV, in place of our usual 0.1, unless this note says otherwise. Defects add very much in this crystal, as they do in semimetals. The value is only the slope at vanishing concentration, with the pure, cold crystal's Fermi level. A whole at.% would shift and blur the bands, and may add far less, as it may at room temperature. The small cell's value is 23% higher, so the large one's may not have converged. Its r²SCAN energy of formation is about 0.3 eV lower than in the small cell, and so may not have converged. In r²SCAN, PBEsol, RPBE and LAK the program warns that the defect's disturbance fills the supercell.", "r²SCAN": 2180.0, "PBEsol": 1750.0, "RPBE": 1700.0, "LAK": 2720.0}, {"member": "C bound to a vacancy on the Co site", "note": "Its final runs have a smearing of 0.03 eV, in place of our usual 0.1, unless this note says otherwise. Defects add very much in this crystal, as they do in semimetals. The value is only the slope at vanishing concentration, with the pure, cold crystal's Fermi level. A whole at.% would shift and blur the bands, and may add far less, as it may at room temperature. In r²SCAN, PBEsol, RPBE and LAK the program warns that the defect's disturbance fills the supercell.", "r²SCAN": 1930.0, "PBEsol": 1580.0, "RPBE": 1560.0, "LAK": 2390.0}, {"member": "N bound to a vacancy on the Co site", "note": "Its final runs have a smearing of 0.03 eV, in place of our usual 0.1, unless this note says otherwise. Defects add very much in this crystal, as they do in semimetals. The value is only the slope at vanishing concentration, with the pure, cold crystal's Fermi level. A whole at.% would shift and blur the bands, and may add far less, as it may at room temperature.", "r²SCAN": 1020.0, "PBEsol": 886.0, "RPBE": 870.0, "LAK": 1190.0}, {"member": "O bound to a vacancy on the Co site", "note": "Its final runs have a smearing of 0.03 eV, in place of our usual 0.1, unless this note says otherwise. Defects add very much in this crystal, as they do in semimetals. The value is only the slope at vanishing concentration, with the pure, cold crystal's Fermi level. A whole at.% would shift and blur the bands, and may add far less, as it may at room temperature. The small cell's value is 25% higher, so the large one's may not have converged. It has a moment only in r²SCAN, and r²SCAN tends to overstate metals' moments. In r²SCAN the program warns that the defect's disturbance fills the supercell.", "r²SCAN": 1040.0, "PBEsol": 993.0, "RPBE": 1010.0}, {"member": "F bound to a vacancy on the Co site", "note": "Its final runs have a smearing of 0.03 eV, in place of our usual 0.1, unless this note says otherwise. Defects add very much in this crystal, as they do in semimetals. The value is only the slope at vanishing concentration, with the pure, cold crystal's Fermi level. A whole at.% would shift and blur the bands, and may add far less, as it may at room temperature. The small cell's value is 16% higher, so the large one's may not have converged. In r²SCAN and LAK the program warns that the defect's disturbance fills the supercell.", "r²SCAN": 899.0, "PBEsol": 784.0, "RPBE": 766.0, "LAK": 1030.0}, {"member": "Mg", "note": "Its final runs have a smearing of 0.03 eV, in place of our usual 0.1, unless this note says otherwise. Defects add very much in this crystal, as they do in semimetals. The value is only the slope at vanishing concentration, with the pure, cold crystal's Fermi level. A whole at.% would shift and blur the bands, and may add far less, as it may at room temperature. The small cell's value is 89% higher, so the large one's may not have converged. Its r²SCAN energy of formation is about 0.3 eV lower than in the small cell, and so may not have converged. In r²SCAN, PBEsol, RPBE and LAK the program warns that the defect's disturbance fills the supercell.", "r²SCAN": 843.0, "PBEsol": 710.0, "RPBE": 688.0, "LAK": 1010.0}, {"member": "Al", "note": "Its final runs have a smearing of 0.03 eV, in place of our usual 0.1, unless this note says otherwise. Defects add very much in this crystal, as they do in semimetals. The value is only the slope at vanishing concentration, with the pure, cold crystal's Fermi level. A whole at.% would shift and blur the bands, and may add far less, as it may at room temperature. The small cell's value is 79% higher, so the large one's may not have converged. Its r²SCAN energy of formation is about 0.4 eV lower than in the small cell, and so may not have converged. In r²SCAN, PBEsol, RPBE and LAK the program warns that the defect's disturbance fills the supercell.", "r²SCAN": 1690.0, "PBEsol": 1370.0, "RPBE": 1320.0, "LAK": 2140.0}, {"member": "P", "note": "Its final runs have a smearing of 0.03 eV, in place of our usual 0.1, unless this note says otherwise. Defects add very much in this crystal, as they do in semimetals. The value is only the slope at vanishing concentration, with the pure, cold crystal's Fermi level. A whole at.% would shift and blur the bands, and may add far less, as it may at room temperature. The small cell's value is 41% higher, so the large one's may not have converged. Its r²SCAN energy of formation is about 0.4 eV lower than in the small cell, and so may not have converged. In r²SCAN it's only metastable, since the same atoms are 0.75 eV lower as a pair: P on one of Si's sites, near Si on the Co site. In r²SCAN, PBEsol, RPBE and LAK the program warns that the defect's disturbance fills the supercell.", "r²SCAN": 2390.0, "PBEsol": 2020.0, "RPBE": 1900.0, "LAK": 2810.0}, {"member": "S bound to a vacancy on the Co site", "note": "Its final runs have a smearing of 0.03 eV, in place of our usual 0.1, unless this note says otherwise. Defects add very much in this crystal, as they do in semimetals. The value is only the slope at vanishing concentration, with the pure, cold crystal's Fermi level. A whole at.% would shift and blur the bands, and may add far less, as it may at room temperature. The small cell's value is 53% higher, so the large one's may not have converged. Its r²SCAN energy of formation is about 0.3 eV lower than in the small cell, and so may not have converged. In r²SCAN, PBEsol, RPBE and LAK the program warns that the defect's disturbance fills the supercell.", "r²SCAN": 1390.0, "PBEsol": 1270.0, "RPBE": 1230.0, "LAK": 1540.0}, {"member": "Cl bound to a vacancy on the Co site", "note": "Its final runs have a smearing of 0.03 eV, in place of our usual 0.1, unless this note says otherwise. Defects add very much in this crystal, as they do in semimetals. The value is only the slope at vanishing concentration, with the pure, cold crystal's Fermi level. A whole at.% would shift and blur the bands, and may add far less, as it may at room temperature. Its r²SCAN energy of formation is about 0.3 eV lower than in the small cell, and so may not have converged. In r²SCAN, PBEsol, RPBE and LAK the program warns that the defect's disturbance fills the supercell.", "r²SCAN": 2470.0, "PBEsol": 1980.0, "RPBE": 1930.0, "LAK": 3130.0}, {"member": "Ar", "note": "Its final runs have a smearing of 0.03 eV, in place of our usual 0.1, unless this note says otherwise. Defects add very much in this crystal, as they do in semimetals. The value is only the slope at vanishing concentration, with the pure, cold crystal's Fermi level. A whole at.% would shift and blur the bands, and may add far less, as it may at room temperature. The small cell's value is 20% higher, so the large one's may not have converged. Its r²SCAN energy of formation is about 0.3 eV lower than in the small cell, and so may not have converged. In r²SCAN, PBEsol, RPBE and LAK the program warns that the defect's disturbance fills the supercell.", "r²SCAN": 1580.0, "PBEsol": 1400.0, "RPBE": 1350.0, "LAK": 1850.0}, {"member": "Ti", "r²SCAN": 1190.0, "PBEsol": 3140.0, "RPBE": 3140.0}, {"member": "V", "note": "Its final runs have a smearing of 0.03 eV, in place of our usual 0.1, unless this note says otherwise. Defects add very much in this crystal, as they do in semimetals. The value is only the slope at vanishing concentration, with the pure, cold crystal's Fermi level. A whole at.% would shift and blur the bands, and may add far less, as it may at room temperature. The small cell's value is 33% lower, so the large one's may not have converged. It has a moment only in r²SCAN and RPBE, and r²SCAN tends to overstate metals' moments. In RPBE the program warns that the defect's disturbance fills the supercell.", "r²SCAN": 1280.0, "PBEsol": 2680.0, "RPBE": 1100.0}, {"member": "Mn", "note": "Its final runs have a smearing of 0.03 eV, in place of our usual 0.1, unless this note says otherwise. Defects add very much in this crystal, as they do in semimetals. The value is only the slope at vanishing concentration, with the pure, cold crystal's Fermi level. A whole at.% would shift and blur the bands, and may add far less, as it may at room temperature. The small cell's value is 24% lower, so the large one's may not have converged. It has a moment only in r²SCAN, and r²SCAN tends to overstate metals' moments.", "r²SCAN": 354.0, "PBEsol": 1050.0, "RPBE": 1020.0}, {"member": "Fe", "note": "Its final runs have a smearing of 0.03 eV, in place of our usual 0.1, unless this note says otherwise. Defects add very much in this crystal, as they do in semimetals. The value is only the slope at vanishing concentration, with the pure, cold crystal's Fermi level. A whole at.% would shift and blur the bands, and may add far less, as it may at room temperature. It has a moment only in r²SCAN, and r²SCAN tends to overstate metals' moments.", "r²SCAN": 268.0, "PBEsol": 456.0, "RPBE": 497.0}, {"member": "Ni", "note": "Its final runs have a smearing of 0.03 eV, in place of our usual 0.1, unless this note says otherwise. Defects add very much in this crystal, as they do in semimetals. The value is only the slope at vanishing concentration, with the pure, cold crystal's Fermi level. A whole at.% would shift and blur the bands, and may add far less, as it may at room temperature. The small cell's value is 28% higher, so the large one's may not have converged. In r²SCAN, PBEsol, RPBE and LAK the program warns that the defect's disturbance fills the supercell.", "r²SCAN": 67.3, "PBEsol": 60.2, "RPBE": 59.6, "LAK": 75.6}, {"member": "Cu", "note": "Its final runs have a smearing of 0.03 eV, in place of our usual 0.1, unless this note says otherwise. Defects add very much in this crystal, as they do in semimetals. The value is only the slope at vanishing concentration, with the pure, cold crystal's Fermi level. A whole at.% would shift and blur the bands, and may add far less, as it may at room temperature. The small cell's value is 64% higher, so the large one's may not have converged. In r²SCAN, PBEsol, RPBE and LAK the program warns that the defect's disturbance fills the supercell.", "r²SCAN": 287.0, "PBEsol": 251.0, "RPBE": 244.0, "LAK": 323.0}, {"member": "Zn", "note": "Its final runs have a smearing of 0.03 eV, in place of our usual 0.1, unless this note says otherwise. Defects add very much in this crystal, as they do in semimetals. The value is only the slope at vanishing concentration, with the pure, cold crystal's Fermi level. A whole at.% would shift and blur the bands, and may add far less, as it may at room temperature. The small cell's value is 90% higher, so the large one's may not have converged. Its r²SCAN energy of formation is about 0.3 eV lower than in the small cell, and so may not have converged. In r²SCAN, PBEsol, RPBE and LAK the program warns that the defect's disturbance fills the supercell.", "r²SCAN": 774.0, "PBEsol": 647.0, "RPBE": 624.0, "LAK": 932.0}, {"member": "Ga", "note": "Its final runs have a smearing of 0.03 eV, in place of our usual 0.1, unless this note says otherwise. Defects add very much in this crystal, as they do in semimetals. The value is only the slope at vanishing concentration, with the pure, cold crystal's Fermi level. A whole at.% would shift and blur the bands, and may add far less, as it may at room temperature. The small cell's value is 82% higher, so the large one's may not have converged. Its r²SCAN energy of formation is about 0.5 eV lower than in the small cell, and so may not have converged. In r²SCAN, PBEsol, RPBE and LAK the program warns that the defect's disturbance fills the supercell.", "r²SCAN": 1620.0, "PBEsol": 1310.0, "RPBE": 1260.0, "LAK": 2070.0}, {"member": "Ge", "note": "Its final runs have a smearing of 0.03 eV, in place of our usual 0.1, unless this note says otherwise. Defects add very much in this crystal, as they do in semimetals. The value is only the slope at vanishing concentration, with the pure, cold crystal's Fermi level. A whole at.% would shift and blur the bands, and may add far less, as it may at room temperature. The small cell's value is 45% higher, so the large one's may not have converged. Its r²SCAN energy of formation is about 0.6 eV lower than in the small cell, and so may not have converged. In r²SCAN, PBEsol, RPBE and LAK the program warns that the defect's disturbance fills the supercell.", "r²SCAN": 2850.0, "PBEsol": 2210.0, "RPBE": 2150.0, "LAK": 3710.0}, {"member": "Zr", "r²SCAN": 3050.0, "PBEsol": 2890.0, "RPBE": 2850.0}, {"member": "Nb", "r²SCAN": 1850.0, "PBEsol": 2940.0, "RPBE": 2910.0}, {"member": "Mo", "note": "Its final runs have a smearing of 0.03 eV, in place of our usual 0.1, unless this note says otherwise. Defects add very much in this crystal, as they do in semimetals. The value is only the slope at vanishing concentration, with the pure, cold crystal's Fermi level. A whole at.% would shift and blur the bands, and may add far less, as it may at room temperature.", "r²SCAN": 737.0, "PBEsol": 689.0, "RPBE": 698.0, "LAK": 765.0}, {"member": "Ru", "note": "Its final runs have a smearing of 0.03 eV, in place of our usual 0.1, unless this note says otherwise. Defects add very much in this crystal, as they do in semimetals. The value is only the slope at vanishing concentration, with the pure, cold crystal's Fermi level. A whole at.% would shift and blur the bands, and may add far less, as it may at room temperature.", "r²SCAN": 475.0, "PBEsol": 325.0, "RPBE": 334.0, "LAK": 721.0}, {"member": "Rh", "note": "Its final runs have a smearing of 0.03 eV, in place of our usual 0.1, unless this note says otherwise. Defects add very much in this crystal, as they do in semimetals. The value is only the slope at vanishing concentration, with the pure, cold crystal's Fermi level. A whole at.% would shift and blur the bands, and may add far less, as it may at room temperature. In r²SCAN, PBEsol, RPBE and LAK the program warns that the defect's disturbance fills the supercell.", "r²SCAN": 9.36, "PBEsol": 7.62, "RPBE": 7.92, "LAK": 11.2}, {"member": "Pd", "note": "Its final runs have a smearing of 0.03 eV, in place of our usual 0.1, unless this note says otherwise. Defects add very much in this crystal, as they do in semimetals. The value is only the slope at vanishing concentration, with the pure, cold crystal's Fermi level. A whole at.% would shift and blur the bands, and may add far less, as it may at room temperature. The small cell's value is 29% higher, so the large one's may not have converged. In r²SCAN, PBEsol, RPBE and LAK the program warns that the defect's disturbance fills the supercell.", "r²SCAN": 64.7, "PBEsol": 56.1, "RPBE": 56.8, "LAK": 76.4}, {"member": "Ag", "note": "Its final runs have a smearing of 0.03 eV, in place of our usual 0.1, unless this note says otherwise. Defects add very much in this crystal, as they do in semimetals. The value is only the slope at vanishing concentration, with the pure, cold crystal's Fermi level. A whole at.% would shift and blur the bands, and may add far less, as it may at room temperature. The small cell's value is 62% higher, so the large one's may not have converged. In r²SCAN, PBEsol, RPBE and LAK the program warns that the defect's disturbance fills the supercell.", "r²SCAN": 282.0, "PBEsol": 243.0, "RPBE": 238.0, "LAK": 327.0}, {"member": "In", "note": "Its final runs have a smearing of 0.03 eV, in place of our usual 0.1, unless this note says otherwise. Defects add very much in this crystal, as they do in semimetals. The value is only the slope at vanishing concentration, with the pure, cold crystal's Fermi level. A whole at.% would shift and blur the bands, and may add far less, as it may at room temperature. The small cell's value is 82% higher, so the large one's may not have converged. Its r²SCAN energy of formation is about 0.6 eV lower than in the small cell, and so may not have converged. In r²SCAN, PBEsol, RPBE and LAK the program warns that the defect's disturbance fills the supercell.", "r²SCAN": 1610.0, "PBEsol": 1290.0, "RPBE": 1250.0, "LAK": 2060.0}, {"member": "Sn", "note": "Its final runs have a smearing of 0.03 eV, in place of our usual 0.1, unless this note says otherwise. Defects add very much in this crystal, as they do in semimetals. The value is only the slope at vanishing concentration, with the pure, cold crystal's Fermi level. A whole at.% would shift and blur the bands, and may add far less, as it may at room temperature. The small cell's value is 45% higher, so the large one's may not have converged. Its r²SCAN energy of formation is about 0.7 eV lower than in the small cell, and so may not have converged. In r²SCAN, PBEsol, RPBE and LAK the program warns that the defect's disturbance fills the supercell.", "r²SCAN": 2840.0, "PBEsol": 2200.0, "RPBE": 2140.0, "LAK": 3700.0}, {"member": "Sb", "note": "Its final runs have a smearing of 0.03 eV, in place of our usual 0.1, unless this note says otherwise. Defects add very much in this crystal, as they do in semimetals. The value is only the slope at vanishing concentration, with the pure, cold crystal's Fermi level. A whole at.% would shift and blur the bands, and may add far less, as it may at room temperature. Its r²SCAN energy of formation is about 0.7 eV lower than in the small cell, and so may not have converged. In r²SCAN it lies 0.5 eV above two separate defects, Sb on the Si site and Si on the Co site, so it's probably only metastable against parting into those. In r²SCAN, PBEsol, RPBE and LAK the program warns that the defect's disturbance fills the supercell.", "r²SCAN": 4200.0, "PBEsol": 3210.0, "RPBE": 3170.0, "LAK": 5440.0}, {"member": "Hf", "note": "Its final runs have a smearing of 0.03 eV, in place of our usual 0.1, unless this note says otherwise. Defects add very much in this crystal, as they do in semimetals. The value is only the slope at vanishing concentration, with the pure, cold crystal's Fermi level. A whole at.% would shift and blur the bands, and may add far less, as it may at room temperature. The small cell's value is 20% higher, so the large one's may not have converged. Its r²SCAN energy of formation is about 0.4 eV lower than in the small cell, and so may not have converged. In r²SCAN, PBEsol, RPBE and LAK the program warns that the defect's disturbance fills the supercell.", "r²SCAN": 3560.0, "PBEsol": 2810.0, "RPBE": 2760.0, "LAK": 4500.0}, {"member": "Ta", "r²SCAN": 1440.0, "PBEsol": 2900.0, "RPBE": 2900.0}, {"member": "W", "note": "Its final runs have a smearing of 0.03 eV, in place of our usual 0.1, unless this note says otherwise. Defects add very much in this crystal, as they do in semimetals. The value is only the slope at vanishing concentration, with the pure, cold crystal's Fermi level. A whole at.% would shift and blur the bands, and may add far less, as it may at room temperature.", "r²SCAN": 734.0, "PBEsol": 686.0, "RPBE": 702.0, "LAK": 774.0}, {"member": "Re", "note": "Its final runs have a smearing of 0.03 eV, in place of our usual 0.1, unless this note says otherwise. Defects add very much in this crystal, as they do in semimetals. The value is only the slope at vanishing concentration, with the pure, cold crystal's Fermi level. A whole at.% would shift and blur the bands, and may add far less, as it may at room temperature. The small cell's value is 20% lower, so the large one's may not have converged. It has a moment only in r²SCAN, and r²SCAN tends to overstate metals' moments.", "r²SCAN": 662.0, "PBEsol": 1030.0, "RPBE": 990.0}, {"member": "Ir", "note": "Its final runs have a smearing of 0.03 eV, in place of our usual 0.1, unless this note says otherwise. Defects add very much in this crystal, as they do in semimetals. The value is only the slope at vanishing concentration, with the pure, cold crystal's Fermi level. A whole at.% would shift and blur the bands, and may add far less, as it may at room temperature. The small cell's value is 20% lower, so the large one's may not have converged. Spin–orbit coupling, which these values lack, raises the small cell's by 22%. In r²SCAN, PBEsol, RPBE and LAK the program warns that the defect's disturbance fills the supercell.", "r²SCAN": 46.6, "PBEsol": 35.0, "RPBE": 36.0, "LAK": 66.2}, {"member": "Pt", "note": "Its final runs have a smearing of 0.03 eV, in place of our usual 0.1, unless this note says otherwise. Defects add very much in this crystal, as they do in semimetals. The value is only the slope at vanishing concentration, with the pure, cold crystal's Fermi level. A whole at.% would shift and blur the bands, and may add far less, as it may at room temperature. The small cell's value is 36% higher, so the large one's may not have converged. In r²SCAN, PBEsol, RPBE and LAK the program warns that the defect's disturbance fills the supercell.", "r²SCAN": 48.7, "PBEsol": 43.0, "RPBE": 41.7, "LAK": 53.8}], "agreement": {"margin": 0.1, "PBEsol against r²SCAN": {"on_each_member's_sign": {"agree": 37, "disagree": 0}, "on_each_pair's_order": {"agree": 592, "disagree": 74}, "mean_difference": 3.55, "mean_absolute_difference_as_percent_of_the_mean_size": 29.5, "mean_absolute_difference_in_changes_between_members_as_percent_of_their_mean_size": 49.7}, "RPBE against r²SCAN": {"on_each_member's_sign": {"agree": 37, "disagree": 0}, "on_each_pair's_order": {"agree": 602, "disagree": 64}, "mean_difference": -61.4, "mean_absolute_difference_as_percent_of_the_mean_size": 28.4, "mean_absolute_difference_in_changes_between_members_as_percent_of_their_mean_size": 46.5}, "LAK against r²SCAN": {"on_each_member's_sign": {"agree": 28, "disagree": 0}, "on_each_pair's_order": {"agree": 374, "disagree": 4}, "mean_difference": 317.0, "mean_absolute_difference_as_percent_of_the_mean_size": 24.0, "mean_absolute_difference_in_changes_between_members_as_percent_of_their_mean_size": 28.3}}}]}